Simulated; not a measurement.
{"series": "The residual resistivity of Ti (hcp) with B between the sites", "what_changes": "their number", "about": "These values are gathered from the members' own records, and the series may have further members that aren't given here. A pair of members is compared in the methods that have both. The methods disagree on it if two put it in opposite orders, each by more than any stated margin, and it's otherwise too close to tell if one is within that margin. Signs are counted likewise. A percentage is null where the mean size is within the margin. Agreement between methods doesn't show that they're right.", "quantities": [{"quantity": "the residual resistivity, in µΩ·cm", "methods_and_checks": ["The Kubo–Greenwood formula on plane-wave DFT in VASP, with our own extrapolation from an added scattering rate η to none, in three random supercells of about 200 sites, with their atoms at rest after relaxations by a learned potential and then PBEsol. That potential alone chose the place between the sites. The cells' scatter leaves a value unsure by several per cent or more, in all the methods alike, so close members' order is unsure. We didn't calculate whether a crystal would hold so much disorder. We compared about 680 of our results with about 3 defects for each 100 sites, in PBEsol, with the dilute limit by another method and program, which they needn't match exactly. In hosts with ample carriers, about 530 defects with no spin gave a median of 0.99 times that limit, with four fifths between 0.78 and 1.22 times, and all between 0.3 and 2.5. Another 70 weak scatterers, whose limit is under 5 µΩ·cm, gave 0.8 to 2.3 times, and 34 that were run with spin 0.2 to 1.9. In semimetals and other hosts with few carriers, 46 gave 0.1 to 3.3 times. That leaves out the cases that we call unresolved and ten whose guests lay in another place, and no larger amount was compared. The functionals share these errors, so their spread is no bound on them. This method narrowly passed its lab check on crystals. r²SCAN (or PBEsol, for three with moments) was off by a factor of 1.32 on average, where our limit for passing is 1.35, against the measured residual resistivities of 21 crystals with 2 to 26% of vacancies or solutes. It gave 0.6 to 1.3 times the measured value, but 3.5 times for one nitride whose perfect crystal is unstable. It put in the right order all ten pairs that differ only in amount, and whose measured values differ by over 20%. None had interstitials or exchanged atoms, and none was of NiAl, TiN, Ru, Mo, Rh or Ir."], "members": [{"member": "3.1 for each 100 of all its sites", "r²SCAN": 83.7, "PBEsol": 81.9, "LDA": 80.8}, {"member": "6.2 for each 100 of all its sites", "r²SCAN": 155.0, "PBEsol": 141.0, "LDA": 138.0}, {"member": "12.0 for each 100 of all its sites", "note": "In the relaxation up to 14% of a cell's atoms on sites moved by over 0.6 Å, so the lattice has partly rebuilt itself, and the name says only how it began. A cell changed its shape by 3%, which a film's surroundings might not allow.", "r²SCAN": 189.0, "PBEsol": 165.0, "LDA": 159.0}], "agreement": {"margin": 2.0, "all methods": {"on_each_member's_sign": {"agree": 3, "disagree": 0}, "on_each_pair's_order": {"agree": 3, "disagree": 0}}, "PBEsol against r²SCAN": {"on_each_member's_sign": {"agree": 3, "disagree": 0}, "on_each_pair's_order": {"agree": 3, "disagree": 0}, "mean_difference": -13.3, "mean_absolute_difference_as_percent_of_the_mean_size": 9.3, "mean_absolute_difference_in_changes_between_members_as_percent_of_their_mean_size": 21.1}, "LDA against r²SCAN": {"on_each_member's_sign": {"agree": 3, "disagree": 0}, "on_each_pair's_order": {"agree": 3, "disagree": 0}, "mean_difference": -16.6, "mean_absolute_difference_as_percent_of_the_mean_size": 11.7, "mean_absolute_difference_in_changes_between_members_as_percent_of_their_mean_size": 25.7}}}]}